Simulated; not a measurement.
{"formula": "Ru2MnSi", "space_group": "Fm-3m", "property": "relaxed structure and ground state", "method": {"name": "r²SCAN", "program": "ABINIT 10.8.3", "in_general": "The crystal is relaxed with density functional theory in ABINIT, a plane-wave PAW code, using r²SCAN, a meta-GGA functional, with spin. DFT starts from a learned potential's guess (PET-MAD or PET-OMat) where that lies near the starting structure, and from the starting structure too where the guess goes far. A few collinear magnetic orders are tried wherever a moment survives, and the relaxation keeps the starting symmetry unless such an order lowers it. All this is at 0 K, for perfectly ordered crystals, without zero-point energy, spin–orbit coupling, a Hubbard U or long-range dispersion forces. ABINIT's PAW files are the JTH set, which was made with PBE.", "caveats": ["In our tests r²SCAN made most magnetic metals' net moments too large, a few by over half. A weak moment can be several times too large, and even a large one may not be real."]}, "notes": ["In our tests r²SCAN made most magnetic metals' net moments too large, a few by over half. A weak moment can be several times too large, and even a large one may not be real."], "structure": {"cell": {"a": 5.89}, "sites": [["Ru", "8c", 0.25, 0.25, 0.25], ["Mn", "4a", 0, 0, 0], ["Si", "4b", 0.5, 0.5, 0.5]], "relaxed_in": "r²SCAN", "starting_structure": "a calculated one from the Materials Cloud three-dimensional crystals database, as copied in the data set Massive Atomic Diversity", "before_relaxation": {"space_group": "Fm-3m", "cell": {"a": 5.844}, "sites": [["Ru", "8c", 0.25, 0.25, 0.25], ["Mn", "4a", 0, 0, 0], ["Si", "4b", 0.5, 0.5, 0.5]]}}, "values": {"volume_Å3_per_atom": 12.77, "density_g_per_cm3": 9.27, "formation_energy_eV_per_atom": -0.566, "band_gap_eV": 0.0, "magnetic_order": "antiferromagnetic", "net_spin_moment_μB_per_formula_unit": 0.0, "largest_atomic_spin_moment_μB": 3.31}, "notes_on_the_results": {"notes": ["Relaxed Ru₂MnSi: space group Fm-3m, 4 atoms in the primitive cell, 12.77 Å³ per atom, 9.27 g/cm³", "Neighbours: Ru has 4 Si at 2.55 Å, 4 Mn at 2.55 Å and 6 Ru at 2.95 Å. Mn has 8 Ru at 2.55 Å and 6 Si at 2.95 Å. Si has 8 Ru at 2.55 Å and 6 Mn at 2.95 Å.", "Formation energy: −0.566 eV per atom, from hcp Ru (space group P6_3/mmc), antiferromagnetic δ-Mn (space group Im-3m, lower in r²SCAN than its usual form) and Si (space group Fd-3m).", "Magnetism: antiferromagnetic, with no net moment. Spins are opposed in half of the Mn–Mn pairs at 4.16 Å and in all at 5.89 Å. The spins form alternating (111) layers, 3.4 Å apart. The moments within atomic spheres, whose radii are about 0.4 of each atom's shortest bond and so grow with it, are Ru ±0.07, Mn ±3.31 μB.", "This is the lowest state found from four collinear starts. On the structure relaxed from parallel spins, rougher runs with fewer k-points give the states these energies in meV per Mn, by the share of Mn–Mn pairs that are opposed: this order (half at 4.16 Å and all at 5.89 Å), −87; parallel, 0; 2/3 at 4.16 Å and none at 5.89 Å, +36; 2/3 at 4.16 Å and 1/3 at 5.89 Å, +54. With each relaxed and with the full k-points, this state lies 87 meV per Mn below parallel spins.", "Band gap (r²SCAN): none, so it is a metal. The density of states at the Fermi level, averaged over about 0.1 eV, is 0.50 per eV per atom."]}, "run_times": {"this_calculation": ["ABINIT, r²SCAN single point, 7 runs (spin-polarised): from 1.8 min (4 atoms, 5×5×5 k-mesh, light settings) to 18 min (8 atoms, 500 k-points) on 16 vCPUs, summing to 67 min.", "The learned potential PET-OMat, finite-difference Hessian to precondition DFT's relaxation, 4 runs: from 6 s (4 atoms) to 8 s (8 atoms) on 4 vCPUs (Intel Xeon), summing to 29 s.", "ABINIT, r²SCAN relaxation, 4 runs (spin-polarised, 2 steps): from 2.1 min (4 atoms, 7×7×7 k-mesh) to 37 min (8 atoms, 196 k-points) on 16 vCPUs (Intel Xeon), summing to 68 min.", "ABINIT, r²SCAN single point with band energies (8 atoms, 500 k-points, bands at 150 k-points, spin-polarised): 33 min on 16 vCPUs (Intel Xeon).", "Together these used 45 vCPU-hours."]}}